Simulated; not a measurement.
{"formula": "Sc2CuZn3", "space_group": "Pmm2", "property": "orbital make-up of the electronic states", "method": {"name": "r²SCAN, with Löwdin's projections of the states", "program": "our DFT code", "known_error": "In our tests on 61 crystals, our DFT code and VASP agreed within 0.05 eV on a centre and 1 point on a share nine times in ten, but another choice of orbitals often changes a share by 10 to 60% of itself, and typically moves a centre by 0.1 eV, or by 0.3 for an early metal's d and 0.7 for a metal's p."}, "notes": ["Our DFT code projects the states on free atoms' orbitals, made orthogonal by Löwdin's method, and our own script averages over energy, so counts and shares are approximate.", "A shell's centre is the mean energy of the middle 80% of its filled states, over all its element's atoms, and its marks are the means around their 10% and 90% points. Its count includes its share of the bonds, so a formally empty shell has one too.", "In our tests against measurement (in arXiv:1505.05245 and arXiv:2007.11150), r²SCAN put the d states of Zn and Cd 1.6 to 3.2 eV too high.", "Energies are from the Fermi level, and states are counted down to −12 eV, or −17 for Sc 3d and Zn 3d. A shell may have gaps between its marks, so its centre is a mean and needn't be a level. Weight in a distant band can pull a mark far out, and the centre too.", "Densities of states are of both spins, and are converged to about 5%, except beside narrow peaks and in dips. Those at the Fermi level are averaged over about 0.1 eV, so beside a steep edge they take in its tail.", "The rest of the states lies in shells that aren't named, such as most elements' outer s, or in no orbital, as between the atoms. Most metals' empty p shells aren't projected on, so their neighbours' counts and shares take in part of that weight.", "The d shell of Sc is wide enough to take in part of the neighbours' states, so its weight in the filled states and at the Fermi level can be too high."], "values": {"filled_shells": {"Sc 3d": {"electrons_per_atom": 2.1, "centre_eV": -1.76, "lower_mark_eV": -5.2, "upper_mark_eV": -0.3}, "Cu 3d": {"electrons_per_atom": 9.7, "centre_eV": -3.21, "lower_mark_eV": -3.7, "upper_mark_eV": -2.6}, "Zn 3d": {"electrons_per_atom": 9.9, "centre_eV": -7.31, "lower_mark_eV": -7.7, "upper_mark_eV": -6.9}}, "states_at_the_fermi_level_per_eV_per_atom": 0.5, "mean_states_per_eV_per_atom_in_ranges_from_the_fermi_level": {"−1.5 to 0 eV": 0.55, "−0.3 to 0 eV": 0.5, "0 to 0.3 eV": 0.58, "0 to 1.5 eV": 0.59}, "shares_at_the_fermi_level_percent": {"Sc 3d": 60, "Cu 3d": 3, "Zn 3d": 1, "the rest": 36}, "states_at_the_fermi_level_per_eV_per_atom_of_its_element": {"Sc 3d": 0.9, "Cu 3d": 0.086, "Zn 3d": 0.011}}, "structure": {"cell": {"a": 3.141, "b": 4.282, "c": 7.427}, "sites": [["Sc", "1a", 0, 0, 0], ["Sc", "1b", 0, 0.5, 0.4777], ["Cu", "1c", 0.5, 0, 0.3216], ["Zn", "1c", 0.5, 0, 0.653], ["Zn", "1d", 0.5, 0.5, 0.1557], ["Zn", "1d", 0.5, 0.5, 0.8205]], "relaxed_in": "r²SCAN", "starting_structure": "a calculated one from the Alexandria database"}, "ground_state": {"method": "r²SCAN", "program": "our DFT code", "energy_above_hull_meV_per_atom": 14, "magnetic_order": "none"}, "notes_on_the_results": {"notes": ["Within 1.5 eV of the Fermi level the density of states, per eV and atom and averaged over about 0.1 eV, is highest (0.87) at +0.45 eV. It stays above half of that from −1.23 to +1.23 eV. Within 1.5 eV of the Fermi level it is lowest (0.31) at the lower end of that range."]}, "run_times": {"this_property": ["Our DFT code, r²SCAN single point with density of states (6 atoms, 440 k-points, 2,835-point k-mesh for the density of states): 25 s on 16 vCPUs (AMD EPYC)."]}}